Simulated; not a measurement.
{"formula": "K3GaBi2", "space_group": "Ibam", "property": "refractive index and optical absorption", "method": {"name": "r²SCAN+rVV10 by independent particles, moved to HSE06's gap, without excitons, local fields, phonons or spin–orbit coupling", "program": "dft", "known_error": "In our test on PbTe, whose gap spin–orbit coupling nearly closes, this method falsely made it a solar cell of 28% efficiency."}, "notes": ["If p, d or f levels of Bi form a band edge, spin–orbit coupling mixes them, which can shrink the spread between polarisations.", "The onsets share the error of HSE06's gap. In our tests on 56 compounds of Tl, Pb or Bi, HSE06 without spin–orbit coupling missed the measured gap by 0.5 eV on average, and was usually too wide.", "The remaining notes are on the crystal's structure and ground state.", "The ground state's two gaps alone don't show whether spin–orbit coupling has inverted the bands.", "Without spin–orbit coupling, the gap in r²SCAN+rVV10 of a compound of Pb, Bi or Po can be far wider than the real one, as it is in PbTe and Bi₂Te₃.", "With spin–orbit coupling a gap in r²SCAN+rVV10 is usually too narrow, unless the bands are inverted, so it needn't be nearer the real one than the gap without."], "caution": "Some of these results are doubtful; see the notes after them.", "structure": {"cell": {"a": 8.753, "b": 14.612, "c": 7.405}, "sites": [["K", "4a", 0, 0, 0.25], ["K", "8j", 0.1847, 0.3269, 0], ["Ga", "4b", 0.5, 0, 0.25], ["Bi", "8j", 0.1888, 0.5929, 0]], "relaxed_in": "r²SCAN+rVV10", "starting_structure": "a calculated one from the Open Quantum Materials Database"}, "values": {"refractive_index_at_long_wavelengths": 3.2, "electronic_permittivity": 10.2, "refractive_index_at_589_nm": 3.33, "refractive_index_at_589_nm_by_polarisation": {"along a": 3.38, "along b": 2.8, "along c": 3.74}, "birefringence_at_long_wavelengths": 0.288, "birefringence_at_589_nm": 0.937, "abbe_number": null, "onset_of_direct_absorption_at_1_per_μm_eV": 0.75, "onset_above_band_gap_eV": 0.16, "onset_of_direct_absorption_at_10_per_μm_eV": 1.27, "direct_absorption_at_589_nm_per_μm": 29, "efficiency_of_an_ideal_solar_cell_0.5_μm_thick_by_direct_absorption_percent": 16.8}, "ground_state": {"method": "r²SCAN+rVV10", "program": "dft", "energy_above_hull_meV_per_atom": 21, "magnetic_order": "none"}, "notes_on_the_results": {"notes": ["Spin–orbit coupling takes much of HSE06's gap, so this spectrum, which lacks it, may be far from the real one.", "Every transition is moved up by 0.13 eV, which makes the least direct gap 0.60 eV, as in HSE06. That is also its band gap, to within 0.02 eV.", "The transition across r²SCAN+rVV10's least direct gap, at Γ, is allowed: its Kane energy 2|p|²/m is 1.62 eV, as a mean over polarisations (0.00 along a, 4.9 along b and 0.00 along c). Another strong transition lies only 0.11 eV higher, and isn't counted.", "Some polarisation reaches 1 per μm at 0.65 eV, and at 0.80 eV all of them do, a spread of 0.15 eV. By axis, it is first reached at 0.80 eV along a, 0.65 eV along b and 0.74 eV along c.", "Up to 8 eV, the mean ε₂, smoothed by 0.1 eV, has peaks of 9.1 at 2.2 eV and 11 at 3.5 eV.", "Light of 589 nm lies above the direct gap, so the index there is the real part of a complex one, which we haven't tested and which can change fast with the wavelength. The mean index doesn't rise from 656 nm to 486, where it is 3.39 and 2.72, so it has no Abbe number.", "Sunlight (AM1.5G) offers 63.0 mA/cm² above the band gap of 0.58 eV, of which a film 500 nm thick on a mirror, with no reflection at its front, absorbs 57.9. With only the radiative loss of a perfect absorber with that gap, a film's efficiency would be 16.8%.", "Spin–orbit coupling, which is left out, narrows the least direct gap by 0.52 eV, and may move the onsets by as much. A solar cell's efficiency could be far from this one.", "Spin–orbit coupling may invert these bands, which would make this spectrum's edge false."]}, "run_times": {"this_property": ["HSE06 single point with band energies (12 atoms, 32 k-points, bands at 6 k-points): 49 s on 16 vCPUs (Intel Xeon).", "r²SCAN+rVV10 single point with independent-particle optics (12 atoms, 72 k-points, 36-point k-mesh for the optics, 150 bands, k·p interpolation between the k-points): 97 s on 4 vCPUs (Intel Xeon).", "r²SCAN+rVV10 single point with independent-particle optics (12 atoms, 72 k-points, 1 k-point for the optics, 17 empty bands): 56 s on 4 vCPUs (Intel Xeon).", "Together these used 23 vCPU-minutes."]}}